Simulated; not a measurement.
{"formula": "C10H14MnN8O2", "space_group": "P-1", "property": "effective masses", "method": {"name": "r²SCAN+rVV10 without spin–orbit coupling or phonons, as the bare bands' conductivity masses, averaged over each edge's carriers at 300 K", "program": "The DFT code and BoltzTraP2 26.3.1", "known_error": "We have no test on magnets or on bands as narrow as its electrons' and holes', whose masses depend strongly on the functional, and whose real carriers often hop as small polarons."}, "notes": ["A carrier's mass is the harmonic mean over directions.", "The distance to the next band is the least at one k-point, among the states within 0.1 eV of the edge.", "The moments are held in their order, which a real crystal may have lost at 300 K. Another order, even of nearly the same energy, can halve or double a heavy mass.", "Values are capped at 50 mₑ. A heavier mass is only rough, and the interpolation's noise can make it far too light.", "The remaining notes are on the crystal's structure and ground state.", "Without a U, the gap in r²SCAN+rVV10 of a compound with moments on an open d shell can be several times too narrow.", "r²SCAN+rVV10 can choose the wrong magnetic order, or give one to a crystal that really has none."], "structure": {"cell": {"a": 6.258, "b": 7.392, "c": 8.09, "alpha": 99.92, "beta": 104.8, "gamma": 103.12}, "sites": [["Mn", "1a", 0, 0, 0], ["C", "2i", 0.1485, 0.8062, 0.535], ["C", "2i", 0.2075, 0.634, 0.9068], ["C", "2i", 0.2476, 0.3314, 0.871], ["C", "2i", 0.423, 0.6853, 0.4059], ["C", "2i", 0.453, 0.1246, 0.2914], ["O", "2i", 0.2485, 0.1277, 0.2636], ["N", "2i", 0.1607, 0.771, 0.964], ["N", "2i", 0.2365, 0.1774, 0.8934], ["N", "2i", 0.2684, 0.4946, 0.8317], ["N", "2i", 0.3816, 0.7931, 0.5564], ["H", "2i", 0.0295, 0.6635, 0.5077], ["H", "2i", 0.0955, 0.8698, 0.4245], ["H", "2i", 0.1421, 0.8947, 0.6546], ["H", "2i", 0.3233, 0.5347, 0.3735], ["H", "2i", 0.3945, 0.3044, 0.5627], ["H", "2i", 0.3696, 0.7431, 0.2914], ["H", "2i", 0.5103, 0.0497, 0.1891]], "relaxed_in": "r²SCAN+rVV10", "starting_structure": "a measured one from the Crystallography Open Database"}, "values": {"electron_mass_mₑ": 38, "electron_masses_by_direction_mₑ": {"at 13° from the normal to the ac plane": 27, "at 11° from the normal to the bc plane": 37, "at 13° from c": "over 50"}, "electron_density_of_states_mass_mₑ": 17, "effective_density_of_conduction_states_at_300_K_per_cm3": 1.7e+21, "distance_to_the_next_conduction_band_of_its_spin_eV": 0.02, "hole_mass_mₑ": "over 50", "hole_masses_by_direction_mₑ": {"at 4° from a": "over 50", "at 20° from [011]": "over 50", "at 5° from [01−1]": "over 50"}, "hole_density_of_states_mass_mₑ": 21, "effective_density_of_valence_states_at_300_K_per_cm3": 2.4e+21, "distance_to_the_next_valence_band_of_its_spin_eV": 0.1}, "ground_state": {"method": "r²SCAN+rVV10", "program": "dft", "energy_above_hull_meV_per_atom": 222, "magnetic_order": "antiferromagnetic"}, "notes_on_the_results": {"notes": ["Electrons: 26.6 mₑ at 13° from the normal to the ac plane, 36.9 at 11° from the normal to the bc plane and 75 at 13° from c, with a harmonic mean of 38.5. Their density-of-states mass, with all bands and valleys, is 16.9 mₑ. At the edge's own wavevector, the next band of its spin lies 0.02 eV higher. Among the states within 0.1 eV of the edge, that vertical distance is no smaller.", "Holes: 710 mₑ at 4° from a, 1900 at 20° from [011] and 10000 at 5° from [01−1], with a harmonic mean of 1500. Their density-of-states mass, with all bands and valleys, is 21.0 mₑ. At the edge's own wavevector, the next band of its spin lies 0.11 eV lower. Among the states within 0.1 eV of the edge, that vertical distance falls to about 0.10 eV.", "The magnetic cell is twice as large as the crystal's primitive cell. That folds the bands, so the next band can be the same one, brought from another wavevector.", "The remaining notes are on the crystal's structure and ground state.", "Its volume ends 7% smaller than in the measured structure from which it began. The calculation leaves out thermal and zero-point expansion."]}, "run_times": {"this_property": ["r²SCAN+rVV10 single point with band energies, 4 runs (70 atoms, 72 k-points, spin-polarised): from 84 s (bands at 52 k-points) to 3.2 min (bands at 320 k-points) on 16 vCPUs (AMD EPYC), summing to 11 min.", "BoltzTraP2, band interpolation and Boltzmann transport (70 atoms, 14 bands, 195 irreducible k-points): 4 s on 4 vCPUs (Intel Xeon).", "Together these used 2.8 vCPU-hours."]}}